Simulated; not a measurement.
{"formula": "Tl2MnZr2Te6", "space_group": "C2/m", "property": "effective masses", "method": {"name": "r²SCAN+rVV10 without spin–orbit coupling or phonons, as the bare bands' conductivity masses, averaged over each edge's carriers at 300 K", "program": "The DFT code and BoltzTraP2 26.3.1", "known_error": "We have no test on magnets, whose masses depend strongly on the functional."}, "notes": ["A carrier's mass is the harmonic mean over directions.", "The distance to the next band is the least at one k-point, among the states within 0.1 eV of the edge.", "The masses are averaged over magnetic domains.", "The moments are held in their order, which a real crystal may have lost at 300 K. Another order, even of nearly the same energy, can halve or double a heavy mass.", "The remaining notes are on the crystal's structure and ground state.", "The ground state's band edges weren't searched for again with spin–orbit coupling, so its gap with that may be too wide. The ground state's two gaps alone don't show whether spin–orbit coupling has inverted the bands.", "Without a U, the gap in r²SCAN+rVV10 of a compound with moments on an open d shell can be several times too narrow.", "With spin–orbit coupling a gap in r²SCAN+rVV10 is usually too narrow, unless the bands are inverted, so it needn't be nearer the real one than the gap without.", "r²SCAN+rVV10 can choose the wrong magnetic order, or give one to a crystal that really has none."], "caution": "Some of these results are doubtful; see the notes after them.", "values": {"electron_mass_mₑ": 0.78, "electron_masses_by_direction_mₑ": {"along a": 0.35, "along b": 1.6, "normal to the ab plane": 2.8}, "electron_density_of_states_mass_mₑ": 2.4, "effective_density_of_conduction_states_at_300_K_per_cm3": 9.1e+19, "distance_to_the_next_conduction_band_of_its_spin_eV": 0.0, "hole_mass_mₑ": 0.55, "hole_masses_by_direction_mₑ": {"at 5° from [101]": 0.25, "at 15° from [10−1]": 1.2, "along b": 1.7}, "hole_density_of_states_mass_mₑ": 1.1, "effective_density_of_valence_states_at_300_K_per_cm3": 3e+19, "distance_to_the_next_valence_band_of_its_spin_eV": 0.08}, "structure": {"cell": {"a": 7.149, "b": 12.369, "c": 8.45, "beta": 106.6}, "sites": [["Tl", "4g", 0, 0.1679, 0], ["Mn", "2c", 0, 0, 0.5], ["Zr", "4h", 0, 0.331, 0.5], ["Te", "4i", 0.2661, 0, 0.2947], ["Te", "8j", 0.2387, 0.1643, 0.7079]], "relaxed_in": "r²SCAN+rVV10", "starting_structure": "a calculated one from the Alexandria database"}, "ground_state": {"method": "r²SCAN+rVV10", "program": "dft", "energy_above_hull_meV_per_atom": 31, "magnetic_order": "antiferromagnetic"}, "notes_on_the_results": {"notes": ["Spin–orbit coupling, which is left out, takes much of r²SCAN+rVV10's gap, so the real masses may be far from these, and even several times lighter.", "The real crystal may be a metal, without these band edges.", "The magnetic cell is twice as large as the crystal's primitive cell. That folds the bands, so the next band can be the same one, brought from another wavevector."]}, "run_times": {"this_property": ["r²SCAN+rVV10 single point with band energies, 7 runs (22 atoms, 64 k-points, spin-polarised): from 16 s (bands at 2 k-points) to 6.0 min (bands at 320 k-points) on 16 vCPUs, summing to 19 min.", "BoltzTraP2, band interpolation and Boltzmann transport (22 atoms, 20 bands, 623 irreducible k-points): 32 s on 4 vCPUs (AMD EPYC).", "Together these used 5.1 vCPU-hours."]}}